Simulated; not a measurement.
{"material": "CuAu(101) on Mo₂C(110) (ζ-Fe₂N structure)", "family": "metal films on conducting carbides and nitrides", "design": {"metal": "CuAu(101)", "substrate": "Mo2C(110)"}, "interface": "CuAu(101) on Mo₂C(110) (ζ-Fe₂N structure)", "metal_structure": "L1₀", "model": "A clean film on a clean face, at 0 K. It is strained to a common cell with at least six of its atoms to a layer, and never to a smaller one or a multiple of that, even where the two lattices match, so it usually meets the face at many different sites. The work of adhesion is the work to part them, or twice the metal's surface energy if that is less. The contact angle follows from it by the Young–Dupré equation.", "method": "r²SCAN+rVV10 with PAW at 450 eV, in the DFT code. The learned potential PET-MAD searched for the face's reconstruction and the film's placing, and DFT relaxed the lowest that it found, with the ceramic's lower half held and the film's outer layers rigid. There is no dipole correction. Each material's crystal and surface energy, and an insulator's band edges, were calculated once beforehand, and aren't among this design's timed runs.", "check_against_measurements": {"summary": "The work of adhesion was compared with published wetting, mostly read at second hand (Samsonov 1980, Xiao 1996, Nicholas 1998, Frage 2002, and others). Nearly all is of liquid drops, whose works were divided by 0.78, the median ratio of the liquids' measured tensions to the calculated surface energies. Only six pairs on these crystals were scored, too few for a verdict. Changes between Ag, Cu, Co and Ni on TiN were 0.89 J/m² off, against 1.68 for predicting none. The one change of substrate was 2.7 J/m² off, against a single doubtful angle for Co on ZrN, so the least change is supported only for a change of metal. On TiN and TiC, Ag, Cu, Co and Sn came out 0.5 to 1.2 J/m² too high. Pairs that reacted in the laboratory or were disputed were left out, though some are allowed here, such as Co on TiC. The angle was not scored, and the height is unchecked. Those six are all on the rock salt structure. Two that were found later, Cu on Mo₂C and Ag on Ti₂SnC, were missed by 0.1 and 0.2 J/m². The second was calculated to wet fully, so its value is just twice silver's surface energy. The other structures are unchecked, as are films of Sb, Bi and compounds.", "properties": {"work of adhesion": {"bar": "missed, with an error in a change of 1.30 J/m² where at most 0.45 was allowed, on 4 independent changes where 8 were needed", "least_change_taken_as_resolved": "1.5 J/m²"}}}, "warnings": ["The film is perfectly ordered, and none of its elements is let gather at a face. Its contact angle is only formal."], "work_of_adhesion_J_per_m2": 2.81, "work_to_part_J_per_m2": 3.23, "work_to_part_before_sides_relax_J_per_m2": 3.99, "work_to_part_by_PET_MAD_J_per_m2": 2.45, "given_back_as_sides_relax_J_per_m2": {"film": 0.48, "ceramic": 0.27}, "contact_angle_degrees": 0, "metal_surface_energy_J_per_m2": 1.41, "ceramic_surface_energy_mean_of_both_faces_J_per_m2": 3.33, "first_layer_above_highest_ceramic_atom_angstrom": 1.83, "first_layer_to_nearest_ceramic_atom": {"Au–Mo": {"least_angstrom": 2.61, "mean_angstrom": 2.72, "film_atoms": 9, "film_atoms_near_the_least": 9, "near_means_within_angstrom": 0.35}, "Au–C": {"least_angstrom": 2.6, "mean_angstrom": 3.28, "film_atoms": 9, "film_atoms_near_the_least": 2, "near_means_within_angstrom": 0.35}, "Cu–Mo": {"least_angstrom": 2.49, "mean_angstrom": 2.67, "film_atoms": 9, "film_atoms_near_the_least": 9, "near_means_within_angstrom": 0.35}, "Cu–C": {"least_angstrom": 2.0, "mean_angstrom": 3.1, "film_atoms": 9, "film_atoms_near_the_least": 2, "near_means_within_angstrom": 0.35}}, "in_the_top_angstrom_of_a_cell_of_the_bare_face": "4 Mo and 2 C", "area_angstrom2": 119.5, "film_principal_strains": [0.0594, -0.0289], "angle_as_laid_between_film_shortest_in_plane_bond_and_face_shortest_repeat_degrees": 40.1, "k_mesh": [3, 2, 1], "crystals": ["Mo₂C is indexed in Pbcn, with a = 4.718 Å, b = 6.040 Å, c = 5.197 Å, as DFT relaxed it. It started from the Materials Project's entry mp-1552, which PET-MAD relaxed first.", "CuAu is indexed in P4/mmm, with a = 2.845 Å, c = 3.533 Å, as DFT relaxed it. It started from the Crystallography Open Database's entry 9004223, which PET-MAD relaxed first."], "structure_relaxed_by_PET_MAD": {"cell_angstrom": [[-7.664, 5.197, 0.0], [-7.664, -10.395, 0.0], [0.0, 0.0, 29.562]], "elements": ["Mo", "Mo", "Mo", "Mo", "Mo", "Mo", "Mo", "Mo", "Mo", "Mo", "Mo", "Mo", "C", "C", "C", "C", "C", "C", "C", "C", "C", "C", "C", "C", "Mo", "Mo", "Mo", "Mo", "Mo", "Mo", "Mo", "Mo", "Mo", "Mo", "Mo", "Mo", "Mo", "Mo", "Mo", "Mo", "Mo", "Mo", "Mo", "Mo", "Mo", "Mo", "Mo", "Mo", "C", "C", "C", "C", "C", "C", "C", "C", "C", "C", "C", "C", "Mo", "Mo", "Mo", "Mo", "Mo", "Mo", "Mo", "Mo", "Mo", "Mo", "Mo", "Mo", "Mo", "Mo", "Mo", "Mo", "Mo", "Mo", "Mo", "Mo", "Mo", "Mo", "Mo", "Mo", "C", "C", "C", "C", "C", "C", "C", "C", "C", "C", "C", "C", "Mo", "Mo", "Mo", "Mo", "Mo", "Mo", "Mo", "Mo", "Mo", "Mo", "Mo", "Mo", "Cu", "Cu", "Cu", "Cu", "Cu", "Cu", "Cu", "Cu", "Cu", "Au", "Au", "Au", "Au", "Au", "Au", "Au", "Au", "Au", "Cu", "Cu", "Cu", "Cu", "Cu", "Cu", "Cu", "Cu", "Cu", "Au", "Au", "Au", "Au", "Au", "Au", "Au", "Au", "Au", "Cu", "Cu", "Cu", "Cu", "Cu", "Cu", "Cu", "Cu", "Cu", "Au", "Au", "Au", "Au", "Au", "Au", "Au", "Au", "Au", "Cu", "Cu", "Cu", "Cu", "Cu", "Cu", "Cu", "Cu", "Cu", "Au", "Au", "Au", "Au", "Au", "Au", "Au", "Au", "Au"], "positions_angstrom": [[-11.03, -2.988, 5.5], [-3.366, 2.209, 5.5], [-3.366, -2.988, 5.5], [-14.864, -4.809, 5.5], [-7.199, 0.388, 5.5], [-7.199, -4.809, 5.5], [-8.489, -2.085, 6.356], [-8.489, -7.283, 6.356], [-8.489, 3.112, 6.356], [-4.656, -5.712, 6.356], [-12.32, -5.712, 6.356], [-4.656, -0.514, 6.356], [-10.36, -1.188, 5.951], [-10.36, -6.386, 5.951], [-2.696, -1.188, 5.951], [-6.528, -6.607, 5.952], [-6.528, 3.788, 5.952], [-6.528, -1.41, 5.952], [-7.717, -3.892, 7.166], [-7.717, -9.089, 7.166], [-7.717, 1.306, 7.166], [-11.549, -3.905, 7.166], [-3.885, 1.293, 7.166], [-3.885, -3.905, 7.166], [-9.634, -4.823, 7.127], [-1.97, 0.374, 7.127], [-9.634, 0.374, 7.127], [-13.467, -2.974, 7.127], [-5.802, 2.224, 7.127], [-5.802, -2.974, 7.127], [-6.932, -5.63, 8.102], [-14.597, -5.63, 8.102], [-6.932, -0.432, 8.102], [-10.766, -2.167, 8.102], [-10.766, -7.365, 8.102], [-3.101, -2.167, 8.102], [-8.235, -2.992, 8.992], [-8.235, -8.189, 8.992], [-8.235, 2.206, 8.992], [-12.068, -4.805, 8.992], [-4.404, 0.393, 8.992], [-4.404, -4.805, 8.992], [-5.556, -7.382, 9.909], [-5.556, 3.013, 9.909], [-5.556, -2.185, 9.909], [-9.388, -0.414, 9.909], [-9.388, -5.612, 9.909], [-1.724, -0.414, 9.909], [-7.485, -6.497, 9.95], [-7.485, 3.898, 9.95], [-7.485, -1.299, 9.95], [-11.317, -1.299, 9.95], [-11.317, -6.497, 9.95], [-3.652, -1.299, 9.95], [-12.475, -3.895, 10.852], [-4.81, 1.292, 10.854], [-4.821, -3.896, 10.861], [-8.65, -3.9, 10.862], [-8.644, -9.095, 10.859], [-8.65, 1.299, 10.852], [-14.399, -4.794, 10.905], [-6.738, 0.397, 10.904], [-6.742, -4.794, 10.914], [-10.568, -2.996, 10.905], [-10.568, -8.202, 10.903], [-2.911, -2.996, 10.923], [-11.724, -0.386, 11.823], [-11.713, -5.584, 11.804], [-4.065, -0.402, 11.826], [-7.906, -2.209, 11.818], [-7.885, -7.398, 11.819], [-7.886, 2.986, 11.804], [-12.984, -2.981, 12.692], [-5.313, 2.177, 12.701], [-5.304, -3.026, 12.739], [-9.167, -4.782, 12.727], [-1.484, 0.382, 12.694], [-9.144, 0.419, 12.715], [-6.485, -5.572, 13.687], [-14.108, -5.557, 13.628], [-6.46, -0.375, 13.643], [-10.305, -2.196, 13.692], [-10.295, -7.449, 13.669], [-2.623, -2.229, 13.653], [-12.209, -1.244, 13.667], [-12.203, -6.476, 13.641], [-4.526, -1.289, 13.712], [-8.374, -1.31, 13.678], [-8.384, -6.534, 13.66], [-8.356, 3.858, 13.662], [-9.572, -3.829, 14.716], [-9.541, -9.093, 14.623], [-9.56, 1.378, 14.681], [-13.391, -3.952, 14.634], [-5.716, 1.238, 14.66], [-5.729, -3.943, 14.715], [-7.625, -3.068, 14.568], [-7.613, -8.27, 14.632], [-7.609, 2.107, 14.567], [-11.454, -4.734, 14.559], [-3.758, 0.47, 14.612], [-3.762, -4.696, 14.604], [-8.84, -0.331, 15.409], [-8.891, -5.598, 15.406], [-1.021, -0.325, 15.4], [-12.72, -2.223, 15.382], [-4.931, 2.926, 15.379], [-5.154, -2.169, 15.434], [-13.666, 0.33, 16.428], [-9.171, 0.382, 17.793], [-20.346, -5.977, 17.599], [-14.631, -1.766, 17.233], [-10.111, -2.962, 16.441], [-15.22, -4.213, 17.446], [-18.779, -0.51, 17.162], [-16.22, -7.383, 17.411], [-19.61, -3.3, 17.634], [-15.918, 0.671, 17.718], [-11.397, -0.778, 17.328], [-15.07, 3.336, 17.28], [-17.153, -2.503, 17.151], [-12.458, -3.585, 17.681], [-17.884, -5.327, 17.56], [-13.777, -6.336, 17.466], [-18.771, -8.238, 17.406], [-14.438, -9.275, 17.228], [-15.373, 1.957, 19.791], [-11.118, 0.707, 19.648], [-22.219, -5.599, 19.549], [-16.253, -1.057, 19.607], [-11.974, -2.052, 19.695], [-17.084, -3.779, 19.601], [-12.913, -5.099, 19.718], [-18.014, -6.854, 19.656], [-13.671, -7.909, 19.608], [-13.687, -0.106, 19.428], [-9.431, -1.363, 19.627], [-12.887, 2.705, 19.611], [-14.487, -2.979, 19.67], [-17.972, 1.028, 19.602], [-15.485, -5.849, 19.642], [-18.778, -1.788, 19.614], [-16.161, -8.708, 19.781], [-19.629, -4.744, 19.779], [-13.013, 1.262, 21.846], [-8.755, 0.107, 21.846], [-19.826, -6.246, 21.846], [-13.864, -1.626, 21.846], [-17.271, 2.417, 21.846], [-14.716, -4.513, 21.846], [-18.123, -0.471, 21.846], [-15.568, -7.401, 21.846], [-18.974, -3.358, 21.846], [-15.568, 0.395, 21.846], [-11.31, -0.76, 21.846], [-14.716, 3.283, 21.846], [-16.419, -2.492, 21.846], [-12.161, -3.647, 21.846], [-17.271, -5.38, 21.846], [-13.013, -6.535, 21.846], [-18.123, -8.267, 21.846], [-21.529, -4.225, 21.846], [-14.688, 1.716, 24.062], [-10.43, 0.561, 24.062], [-21.501, -5.791, 24.062], [-15.54, -1.171, 24.062], [-11.282, -2.326, 24.062], [-16.391, -4.059, 24.062], [-12.133, -5.214, 24.062], [-17.243, -6.946, 24.062], [-20.649, -2.904, 24.062], [-12.985, -0.305, 24.062], [-16.391, 3.737, 24.062], [-12.133, 2.582, 24.062], [-13.837, -3.193, 24.062], [-17.243, 0.85, 24.062], [-14.688, -6.08, 24.062], [-18.095, -2.038, 24.062], [-15.54, -8.968, 24.062], [-18.946, -4.925, 24.062]]}, "structure_relaxed_by_DFT": {"cell_angstrom": [[-7.664, 5.197, 0.0], [-7.664, -10.395, 0.0], [0.0, 0.0, 29.562]], "elements": ["Mo", "Mo", "Mo", "Mo", "Mo", "Mo", "Mo", "Mo", "Mo", "Mo", "Mo", "Mo", "C", "C", "C", "C", "C", "C", "C", "C", "C", "C", "C", "C", "Mo", "Mo", "Mo", "Mo", "Mo", "Mo", "Mo", "Mo", "Mo", "Mo", "Mo", "Mo", "Mo", "Mo", "Mo", "Mo", "Mo", "Mo", "Mo", "Mo", "Mo", "Mo", "Mo", "Mo", "C", "C", "C", "C", "C", "C", "C", "C", "C", "C", "C", "C", "Mo", "Mo", "Mo", "Mo", "Mo", "Mo", "Mo", "Mo", "Mo", "Mo", "Mo", "Mo", "Mo", "Mo", "Mo", "Mo", "Mo", "Mo", "Mo", "Mo", "Mo", "Mo", "Mo", "Mo", "C", "C", "C", "C", "C", "C", "C", "C", "C", "C", "C", "C", "Mo", "Mo", "Mo", "Mo", "Mo", "Mo", "Mo", "Mo", "Mo", "Mo", "Mo", "Mo", "Cu", "Cu", "Cu", "Cu", "Cu", "Cu", "Cu", "Cu", "Cu", "Au", "Au", "Au", "Au", "Au", "Au", "Au", "Au", "Au", "Cu", "Cu", "Cu", "Cu", "Cu", "Cu", "Cu", "Cu", "Cu", "Au", "Au", "Au", "Au", "Au", "Au", "Au", "Au", "Au", "Cu", "Cu", "Cu", "Cu", "Cu", "Cu", "Cu", "Cu", "Cu", "Au", "Au", "Au", "Au", "Au", "Au", "Au", "Au", "Au", "Cu", "Cu", "Cu", "Cu", "Cu", "Cu", "Cu", "Cu", "Cu", "Au", "Au", "Au", "Au", "Au", "Au", "Au", "Au", "Au"], "positions_angstrom": [[-11.03, -2.988, 5.5], [-3.366, 2.209, 5.5], [-3.366, -2.988, 5.5], [-14.864, -4.809, 5.5], [-7.199, 0.388, 5.5], [-7.199, -4.809, 5.5], [-8.489, -2.085, 6.356], [-8.489, -7.283, 6.356], [-8.489, 3.112, 6.356], [-4.656, -5.712, 6.356], [-12.32, -5.712, 6.356], [-4.656, -0.514, 6.356], [-10.36, -1.188, 5.951], [-10.36, -6.386, 5.951], [-2.696, -1.188, 5.951], [-6.528, -6.607, 5.952], [-6.528, 3.788, 5.952], [-6.528, -1.41, 5.952], [-7.717, -3.892, 7.166], [-7.717, -9.089, 7.166], [-7.717, 1.306, 7.166], [-11.549, -3.905, 7.166], [-3.885, 1.293, 7.166], [-3.885, -3.905, 7.166], [-9.634, -4.823, 7.127], [-1.97, 0.374, 7.127], [-9.634, 0.374, 7.127], [-13.467, -2.974, 7.127], [-5.802, 2.224, 7.127], [-5.802, -2.974, 7.127], [-6.932, -5.63, 8.102], [-14.597, -5.63, 8.102], [-6.932, -0.432, 8.102], [-10.766, -2.167, 8.102], [-10.766, -7.365, 8.102], [-3.101, -2.167, 8.102], [-8.235, -2.992, 8.992], [-8.235, -8.189, 8.992], [-8.235, 2.206, 8.992], [-12.068, -4.805, 8.992], [-4.404, 0.393, 8.992], [-4.404, -4.805, 8.992], [-5.556, -7.382, 9.909], [-5.556, 3.013, 9.909], [-5.556, -2.185, 9.909], [-9.388, -0.414, 9.909], [-9.388, -5.612, 9.909], [-1.724, -0.414, 9.909], [-7.485, -6.497, 9.95], [-7.485, 3.898, 9.95], [-7.485, -1.299, 9.95], [-11.317, -1.299, 9.95], [-11.317, -6.497, 9.95], [-3.652, -1.299, 9.95], [-12.472, -3.905, 10.869], [-4.807, 1.285, 10.869], [-4.813, -3.903, 10.87], [-8.646, -3.893, 10.871], [-8.64, -9.09, 10.865], [-8.646, 1.306, 10.867], [-14.405, -4.778, 10.887], [-6.745, 0.416, 10.893], [-6.746, -4.776, 10.889], [-10.579, -3.014, 10.89], [-10.577, -8.218, 10.888], [-2.918, -3.013, 10.898], [-11.727, -0.402, 11.818], [-11.722, -5.606, 11.807], [-4.073, -0.423, 11.819], [-7.904, -2.193, 11.814], [-7.893, -7.384, 11.807], [-7.892, 3.002, 11.801], [-13.02, -2.977, 12.693], [-5.336, 2.2, 12.694], [-5.35, -2.99, 12.708], [-9.208, -4.794, 12.708], [-1.513, 0.37, 12.683], [-9.186, 0.411, 12.709], [-6.539, -5.557, 13.623], [-14.162, -5.549, 13.594], [-6.517, -0.337, 13.619], [-10.358, -2.207, 13.65], [-10.342, -7.458, 13.62], [-2.686, -2.238, 13.636], [-12.263, -1.234, 13.662], [-12.249, -6.453, 13.653], [-4.591, -1.262, 13.709], [-8.423, -1.323, 13.661], [-8.44, -6.538, 13.642], [-8.413, 3.849, 13.64], [-9.64, -3.874, 14.663], [-9.602, -9.128, 14.566], [-9.615, 1.344, 14.65], [-13.466, -3.917, 14.61], [-5.771, 1.293, 14.613], [-5.795, -3.901, 14.64], [-7.705, -3.061, 14.594], [-7.683, -8.251, 14.615], [-7.685, 2.147, 14.601], [-11.543, -4.718, 14.596], [-3.834, 0.447, 14.662], [-3.841, -4.696, 14.614], [-8.841, -0.346, 15.385], [-8.887, -5.599, 15.381], [-1.058, -0.35, 15.378], [-12.768, -2.196, 15.369], [-4.94, 2.937, 15.372], [-5.141, -2.184, 15.418], [-13.767, 0.282, 16.33], [-9.236, 0.368, 17.733], [-20.368, -5.983, 17.536], [-14.801, -1.753, 17.179], [-10.077, -2.839, 16.392], [-15.273, -4.173, 17.364], [-18.818, -0.596, 17.109], [-16.248, -7.453, 17.266], [-19.677, -3.344, 17.579], [-15.941, 0.697, 17.664], [-11.499, -0.726, 17.316], [-15.087, 3.347, 17.24], [-17.318, -2.648, 16.826], [-12.419, -3.637, 17.581], [-17.909, -5.38, 17.521], [-13.876, -6.311, 17.353], [-18.771, -8.225, 17.342], [-14.473, -9.332, 17.166], [-15.393, 1.97, 19.71], [-11.116, 0.717, 19.581], [-22.218, -5.635, 19.473], [-16.251, -1.081, 19.514], [-11.989, -2.08, 19.597], [-17.052, -3.741, 19.442], [-12.945, -5.148, 19.599], [-18.024, -6.898, 19.584], [-13.649, -7.888, 19.502], [-13.705, -0.122, 19.353], [-9.463, -1.376, 19.534], [-12.896, 2.678, 19.522], [-14.457, -2.997, 19.563], [-17.975, 0.997, 19.529], [-15.535, -5.865, 19.54], [-18.763, -1.812, 19.514], [-16.127, -8.73, 19.679], [-19.615, -4.758, 19.703], [-12.988, 1.236, 21.724], [-8.73, 0.081, 21.724], [-19.801, -6.272, 21.724], [-13.84, -1.652, 21.724], [-17.246, 2.39, 21.724], [-14.692, -4.539, 21.724], [-18.098, -0.497, 21.724], [-15.543, -7.427, 21.724], [-18.95, -3.384, 21.724], [-15.543, 0.369, 21.724], [-11.285, -0.786, 21.724], [-14.692, 3.257, 21.724], [-16.395, -2.518, 21.724], [-12.137, -3.673, 21.724], [-17.246, -5.406, 21.724], [-12.988, -6.561, 21.724], [-18.098, -8.293, 21.724], [-21.504, -4.251, 21.724], [-14.664, 1.69, 23.94], [-10.406, 0.535, 23.94], [-21.476, -5.818, 23.94], [-15.515, -1.198, 23.94], [-11.257, -2.352, 23.94], [-16.367, -4.085, 23.94], [-12.109, -5.24, 23.94], [-17.218, -6.972, 23.94], [-20.625, -2.93, 23.94], [-12.96, -0.331, 23.94], [-16.367, 3.711, 23.94], [-12.109, 2.556, 23.94], [-13.812, -3.219, 23.94], [-17.218, 0.824, 23.94], [-14.664, -6.106, 23.94], [-18.07, -2.064, 23.94], [-15.515, -8.994, 23.94], [-18.922, -4.951, 23.94]]}, "work_of_adhesion_is_capped": "The calculated work to part is larger than the metal's own work of cohesion, so the work of adhesion is the latter. The work to part is the interface's, and a margin of under about 0.1 J/m² doesn't settle which would break first.", "run_times": ["search of a film's placings with PET-MAD (180 atoms): 203 s on 16 vCPUs (AMD EPYC).", "r²SCAN+rVV10 relaxation of a slab, 5 runs (72 to 180 atoms): 112 to 3,116 s each on 16 vCPUs (AMD EPYC, Intel Xeon)."]}